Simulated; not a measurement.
{"material": "ZnO with Mg on 33.3% of the cation sites, as a (0001) film at -3% biaxial strain", "series": ["ZnO with n Mg on cation sites, in a cell of 48 formula units, as a film at -3% strain: the number n changes", "ZnO with 16 Mg on cation sites, in a cell of 48 formula units, as a film: the strain changes"], "method": "Plane-wave PAW DFT in our DFT code, with static nuclei, in a neutral periodic cell of 48 formula units, Zn32Mg16O48. Structures were searched with the learned potential PET-MAD, which also proposed the steps, and relaxed on r²SCAN+rVV10's forces at the k-point (¼, ¼, ¼). Values in r²SCAN, PBEsol and LDA are each relaxed again in that functional, on its own lattice, and HSE06's are single points on the r²SCAN+rVV10 structures. Energies, gaps and charges are taken on four k-points that include Γ, after a search for lower electronic states, which also tries spin in the main method, and in the others if the gap is narrow. A gap is between the last filled and the first empty level there, a defect's included. The smooth cutoff is centred at 570 eV, or 510 eV in HSE06. The film is a bulk cell with no surfaces, whose plane is held at this strain from the same composition's stress-free wurtzite phase (positive is tensile). Its height is free. The cations are in one fixed quasi-random arrangement. Coordinations are Hoppe's effective ones, with their weighted bond lengths. The dopants' and vacancies' sites aren't searched again in the reversed state, so it can differ in energy. Uniform reversal is a climbing elastic band on which the columns of atoms along c are held in step. The atoms are otherwise free. A barrier is its top over the starting state. That top wasn't tested for a second unstable direction, so a lower way may lie beside it. The polarisation is half the charge that a reversal moves along c, by Berry phases. Those phases, and the images' and the reversed state's energies, are at (¼, ¼, ¼). The steepest slope is the field along c at which the band's own path would run downhill throughout. Nothing is relaxed in a field, so it only estimates the intrinsic coercive field. Real films switch by nuclei and moving walls, at lower fields. The free path holds no atoms, and its barrier depends on the cell's size. It was searched with PET-MAD, on which its way between the saddles rests. The other methods have only the saddle that is highest in the main one.", "known_errors": ["The checks against measurements give mean differences, for r²SCAN+rVV10 unless another method is named. Our marks were set beforehand. A value's is in brackets, and changes between compositions or stresses have to be within 50% of their size, with 80% going the right way.", "The polarisation, against the remanent one of AlScN, AlBN, AlYN, AlGdN, GaScN and ZnMgO films: 7% off on 15 values (mark 10%); the changes are 37% off; 6 of 6 go the right way. This met our marks.", "The steepest slope of a uniform reversal's energy against its polarisation, in stress-free cells, against alloy films' coercive fields: 4.0 times as large on 9 values (mark 50%). This missed our marks. In clamped AlScN it's 6 times. Films switch by nuclei and moving walls.", "That slope's relative changes, against those of coercive fields: the changes are 39% off; 12 of 14 go the right way. This met our marks.", "Barriers have no measured values. Other dopants weren't checked, nor the effects of vacancies.", "VASP's r²SCAN+rVV10 differs by 1% on 6 barriers (of 228 meV per formula unit on average).", "In undoped crystals, on 24 barriers (of 409 meV per formula unit on average), the differences from the RPA are 3% for r²SCAN+rVV10, 4% for r²SCAN, 8% for PBEsol, 4% for LDA and 2% for HSE06.", "The free path is searched twice, the second time harder, and the lower sound one is kept. ", "Our DFT code warns that the Berry phases' mesh is coarse, but 2×2×4 k-points changed 7 polarisations by 0.2% at most.", "Another quasi-random arrangement of the dopants changed 12 uniform barriers by 4% on average, and 19 meV per formula unit at most."], "doubts": ["Some of these results are doubtful; see the notes after them."], "starting_state": {"r²SCAN+rVV10": {"a_A": 3.142, "c_A": 5.315, "c_over_a": 1.692, "mean_u": 0.3678, "least_and_most_buckling_of_a_column_A": [0.7, 0.71], "volume_per_cation_site_A3": 22.72, "by_element": {"Zn": {"coordination": 4.0, "bond_A": 1.952, "bader_charge_e": 1.27}, "Mg": {"coordination": 4.0, "bond_A": 1.939, "bader_charge_e": 1.73}, "O": {"coordination": 4.0, "bond_A": 1.948, "bader_charge_e": -1.43}}, "mean_stress_in_the_plane_GPa": -6.9}, "gap_eV": {"r²SCAN+rVV10": 1.99, "HSE06": 3.31}}, "uniform_reversal": {"by the layered hexagonal structure": {"motion": "Each buckled layer flattens, and buckles the other way.", "barrier_meV_per_formula_unit": {"r²SCAN+rVV10": 362.6, "r²SCAN": 352.0, "PBEsol": 332.1, "HSE06": 366.5}, "polarisation_uC_per_cm2": {"r²SCAN+rVV10": 96.0, "r²SCAN": 95.3, "PBEsol": 95.7, "LDA": 98.6}, "reversed_state's_energy_meV_per_formula_unit": {"r²SCAN+rVV10": -0.1, "r²SCAN": -0.1, "PBEsol": -0.1, "LDA": -0.1}, "no_field": "In r²SCAN+rVV10, r²SCAN, PBEsol and LDA the band takes another way, or is too irregular for one.", "r²SCAN+rVV10": {"anions'_mean_travel_against_the_cations_A": 1.405, "effective_charge_of_an_anion_over_that_travel_e": -1.94, "images": {"charge_switched_uC_per_cm2": [0.0, 0.4, 1.8, 5.1, 12.5, 24.8, 38.7, 52.5, 65.4, 76.2, 83.7, 87.2, 101.0, 99.8, 105.4, 118.7, 131.4, 145.1, 159.5, 172.8, 182.4, 187.6, 190.3, 191.7, 192.0], "energy_meV_per_formula_unit": [0.0, 5.0, 21.3, 51.0, 98.7, 169.9, 247.4, 309.1, 345.5, 359.6, 362.6, 362.8, 361.8, 362.0, 361.0, 351.9, 327.4, 279.3, 208.0, 133.1, 78.8, 43.3, 19.3, 4.4, -0.1], "largest_force_left_eV_per_A": 0.08}}, "top": {"r²SCAN+rVV10": {"a_A": 3.142, "c_A": 5.406, "c_over_a": 1.721, "mean_u": 0.4863, "least_and_most_buckling_of_a_column_A": [0.07, 0.07], "volume_per_cation_site_A3": 23.1, "by_element": {"Zn": {"coordination": 3.2, "bond_A": 1.872, "bader_charge_e": 1.25}, "Mg": {"coordination": 4.1, "bond_A": 1.937, "bader_charge_e": 1.74}, "O": {"coordination": 3.4, "bond_A": 1.892, "bader_charge_e": -1.41}}, "mean_stress_in_the_plane_GPa": -15.0}, "gap_eV": {"r²SCAN+rVV10": 1.77, "HSE06": 3.06}}}}, "lowest_free_path_found": {"search": "PET-MAD relaxed 10 paths, towards 1 reversed state. The one that was kept, by its r²SCAN+rVV10 top, began as the route by the layered hexagonal structure, taken by single columns. It has 21 high summits in PET-MAD, of which r²SCAN+rVV10 refined 2.", "barrier_meV_per_formula_unit": {"r²SCAN+rVV10": 72.1, "r²SCAN": 65.5, "PBEsol": 63.1, "LDA": 71.6, "HSE06": 58.8}, "r²SCAN+rVV10": {"barrier_eV_per_cell": 3.46, "barrier_over_the_lowest_uniform_one": 0.2, "columns_at_the_top": {"under a fifth of the way": 8, "on their way": 1, "over four fifths of the way": 15}}, "top": {"r²SCAN+rVV10": {"a_A": 3.142, "c_A": 5.454, "c_over_a": 1.736, "mean_u": 0.5425, "least_and_most_buckling_of_a_column_A": [-0.77, 0.78], "volume_per_cation_site_A3": 23.31, "by_element": {"Zn": {"coordination": 3.9, "bond_A": 1.944, "bader_charge_e": 1.28}, "Mg": {"coordination": 4.0, "bond_A": 1.935, "bader_charge_e": 1.73}, "O": {"coordination": 3.9, "bond_A": 1.941, "bader_charge_e": -1.43}}, "mean_stress_in_the_plane_GPa": -7.8}, "gap_eV": {"r²SCAN+rVV10": 1.9, "HSE06": 3.24}}}, "changes": {"from": "ZnO with Mg on 33.3% of the cation sites, as a (0001) film at 0% biaxial strain", "the barrier to uniform reversal by the layered hexagonal structure, in meV per formula unit": {"r²SCAN+rVV10": 161.5, "r²SCAN": 147.9, "PBEsol": 133.4, "HSE06": 129.4, "methods_agree_on_the_sign": "yes among these, but there is no value in LDA"}, "the barrier on the lowest free path found, in meV per formula unit": {"r²SCAN+rVV10": 11.6, "r²SCAN": 9.7, "PBEsol": 9.6, "LDA": 11.7, "HSE06": 6.5, "methods_agree_on_the_sign": "yes"}, "the polarisation that reverses by the layered hexagonal structure, in μC/cm²": {"r²SCAN+rVV10": 13.5, "r²SCAN": 13.1, "PBEsol": 13.2, "LDA": 13.8, "methods_agree_on_the_sign": "yes"}}, "r²SCAN+rVV10_structure_at_the_top_by_the_layered_hexagonal_structure": {"cell_A": [[9.425, 0.0, 0.0], [0.0, 10.883, 0.0], [0.0, 0.0, 10.811]], "fractional_positions": {"Zn": "0.0164 0.0027 0.9768; 0.1794 0.2538 0.9619; 0.9875 0.1615 0.2275; 0.9990 0.9915 0.5123; 0.1510 0.2518 0.4932; 0.0003 0.1708 0.7273; 0.1838 0.4271 0.7319; 0.9773 0.6684 0.2156; 0.1607 0.9282 0.2675; 0.9758 0.4877 0.4951; 0.0289 0.6709 0.8096; 0.1806 0.9138 0.7360; 0.3278 0.1728 0.2168; 0.4818 0.4100 0.2020; 0.5021 0.2385 0.4558; 0.3480 0.4990 0.9722; 0.4895 0.7468 0.9356; 0.4943 0.9190 0.2165; 0.5115 0.7500 0.4798; 0.5098 0.9186 0.7044; 0.8407 0.2560 0.9639; 0.6480 0.1728 0.1442; 0.6819 0.9985 0.4552; 0.8225 0.2424 0.4470; 0.6828 0.1656 0.7157; 0.8569 0.4384 0.7229; 0.6639 0.4999 0.9654; 0.8144 0.9293 0.2040; 0.6620 0.4955 0.4134; 0.8177 0.7313 0.4907; 0.6817 0.6646 0.7201; 0.8510 0.9045 0.7598", "Mg": "0.1569 0.4149 0.2532; 0.0197 0.4991 0.0069; 0.1843 0.7567 0.0492; 0.1402 0.7432 0.4502; 0.3424 0.0086 0.9738; 0.4976 0.2606 0.9039; 0.3340 0.9999 0.4830; 0.3340 0.1684 0.6967; 0.5235 0.4215 0.6781; 0.3330 0.6644 0.2831; 0.3310 0.4855 0.4724; 0.3312 0.6678 0.6663; 0.6657 0.9999 0.9415; 0.8282 0.4118 0.1964; 0.8307 0.7507 0.9882; 0.6459 0.6702 0.1957", "O": "0.9774 0.9966 0.2635; 0.1556 0.2413 0.2507; 0.9786 0.1635 0.5093; 0.1461 0.4188 0.4423; 0.0102 0.9970 0.7120; 0.1643 0.2632 0.6908; 0.0107 0.1695 0.9318; 0.1954 0.4078 0.0292; 0.0003 0.5024 0.1897; 0.1550 0.7449 0.2530; 0.9880 0.6539 0.5166; 0.1632 0.9131 0.4547; 0.0213 0.4940 0.7988; 0.1768 0.7479 0.7326; 0.0161 0.6767 0.9951; 0.1814 0.9307 0.0351; 0.3407 0.0117 0.2705; 0.4696 0.2552 0.1304; 0.3303 0.1741 0.5009; 0.5124 0.4062 0.4830; 0.3344 0.9957 0.6726; 0.5117 0.2499 0.7154; 0.3294 0.1622 0.8988; 0.5051 0.4369 0.8834; 0.3351 0.4938 0.2736; 0.4719 0.7546 0.2081; 0.3272 0.6704 0.4709; 0.5127 0.9198 0.4919; 0.3388 0.4960 0.6573; 0.5103 0.7410 0.6937; 0.3213 0.6644 0.9647; 0.4914 0.9152 0.9152; 0.6462 0.9974 0.1418; 0.8291 0.2392 0.1684; 0.6599 0.1567 0.3951; 0.8359 0.4066 0.4029; 0.6832 0.9982 0.7412; 0.8361 0.2696 0.7287; 0.6636 0.1749 0.9510; 0.8334 0.4260 0.0027; 0.6510 0.4940 0.2143; 0.8193 0.7599 0.1774; 0.6632 0.6698 0.4018; 0.8305 0.8997 0.4960; 0.7007 0.5098 0.6507; 0.8401 0.7338 0.7877; 0.6507 0.6675 0.0003; 0.8464 0.9234 0.9541"}}, "notes_on_the_results": {"doubts": ["In LDA the band by the layered hexagonal structure settled on another way than in r²SCAN+rVV10, so its top (359.4 meV per formula unit) isn't counted as this route's barrier."]}, "run_times": ["one route's r²SCAN+rVV10 relaxations and elastic bands in our DFT code, with starts and steps from PET-MAD (96 atoms): 2,933 s on 8 vCPUs (AMD EPYC).", "a search for paths with PET-MAD, and its r²SCAN+rVV10 saddles in our DFT code, 2 runs (96 atoms): 2,412 to 6,452 s each on 16 vCPUs (AMD EPYC 9755, Intel Xeon).", "r²SCAN+rVV10 single points in our DFT code, with a search for lower electronic states and Bader charges (96 atoms): 316 s on 16 vCPUs (AMD EPYC).", "the phases, bands and saddle relaxed again in r²SCAN, in our DFT code, with steps from PET-MAD (96 atoms): 4,014 s on 8 vCPUs (Intel Xeon).", "r²SCAN single points in our DFT code, with a search for lower electronic states (96 atoms): 143 s on 8 vCPUs (Intel Xeon).", "the phases, bands and saddle relaxed again in PBEsol, in our DFT code, with steps from PET-MAD (96 atoms): 700 s on 8 vCPUs (AMD EPYC).", "PBEsol single points in our DFT code, with a search for lower electronic states (96 atoms): 70 s on 16 vCPUs (Intel Xeon).", "the phases, bands and saddle relaxed again in LDA, in our DFT code, with steps from PET-MAD (96 atoms): 1,504 s on 8 vCPUs (Intel Xeon).", "LDA single points in our DFT code, with a search for lower electronic states (96 atoms): 64 s on 16 vCPUs (Intel Xeon).", "HSE06 single points in our DFT code, with a search for lower electronic states (96 atoms): 31 s on one H100.", "r²SCAN+rVV10 single points in our DFT code, with a search for lower electronic states and Berry phases (96 atoms): 482 s on 16 vCPUs (AMD EPYC 9755).", "r²SCAN single points in our DFT code, with a search for lower electronic states and Berry phases (96 atoms): 482 s on 8 vCPUs (Intel Xeon).", "PBEsol single points in our DFT code, with a search for lower electronic states and Berry phases (96 atoms): 157 s on 16 vCPUs (AMD EPYC).", "LDA single points in our DFT code, with a search for lower electronic states and Berry phases (96 atoms): 536 s on 16 vCPUs (Intel Xeon)."]}